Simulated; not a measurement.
{"compound": "Cr(C6H5F)(CO)3", "formula": "C9H5CrFO3", "g_per_mol": 232.1, "ligands_with_charges_guessed_from_their_bond_lengths": {"C6H5F": "Fc1ccccc1, bound by 6 C", "CO": "[C-]#[O+], bound by 1 C"}, "crystal": "The start is a measured structure (at 100 K, Zeller et al., 2004, doi:10.1107/S1600536804009250; COD 2203583). As it's used here, it's in P2_1/c and is made of molecules, with 4 C9H5CrFO3 in a primitive cell.", "method": "Plane-wave PAW DFT in VASP 6.6.1, at 520 eV, without spin–orbit coupling. rev-vdW-DF2 relaxed the crystal, with its cell and in its starting symmetry unless a mode at Γ proved clearly unstable, and the free molecule. r²SCAN-D4, r²SCAN+rVV10 and, in all but the dearest crystals, PBE0-D4 are single points on those structures. The compound is taken to stay this crystal and to evaporate whole: melting, other crystal forms, the loss of a ligand and decomposition weren't calculated, so a value doesn't show that it can be sublimed. Each molecule is in a cube that keeps it over 9 Å from its images, with a dipole correction. The crystal's k-mesh is 3×2×2 for its energies, in a primitive cell of 6.4×11.0×12.6 Å. PBE0's exact exchange is cut off at 7 Å in both phases. No larger or smaller molecule was tried in the vapour. Every method shares rev-vdW-DF2's harmonic vibrations. The crystal has no thermal expansion or disorder, which overstates the entropy of sublimation and the pressure. The gas is ideal, with one conformer and any mirror image. Above its melting point the real pressure is the liquid's, which is lower. The vibrations come from finite differences, of 0.007 Å in the gas and 0.007 Å in the crystal, in a cell of 152 atoms at one k-point, with Phonopy and no dipole–dipole correction. Imaginary modes count as real, and none as under 8 cm⁻¹. By our own approximation, each group that can turn has a weak further spring, so that its entropy tends to a free rotor's and doesn't grow without limit.", "known_errors": ["In a check against measurements, rev-vdW-DF2 met our marks for enthalpies and temperatures, but missed our mark for changes between like compounds. They're mostly halides, carbonyls, cyclopentadienyls and β-diketonates, with no amide or alkoxide. Some vibrations, single points and gases' shapes were redone after its first scores.", "On 69 measured crystals the enthalpy's mean error was 13% in rev-vdW-DF2, 13% in r²SCAN-D4, 19% in r²SCAN+rVV10 and 11% in PBE0-D4, with biases of +8%, +3%, +17% and +3%. Part of that is the measurements', as two of one compound differ by 13% on average, in the 39 that have several. In rev-vdW-DF2 the change between 92 like pairs was off by 14 kJ/mol (81% of its mean size), with the right sign in 40 of the 53 changes of 10 kJ/mol or more.", "On 29, the kelvins at which a measured pressure is reached were off by 8%, 12%, 8% and 12%, in that order of methods, and the pressures by a mean 1.0, 1.6, 1.0 and 1.7 powers of ten. For the 16 metal-organics, hypothetical packings included, log10 of the calculated pressure over the measured one averaged +1.2, +1.9, +0.1 and +2.4, and 9 M(acac)3's entropies of sublimation were 12 to 20% too high, which r²SCAN+rVV10's high enthalpies offset.", "Hypothetical packings were off by 24% in 25 enthalpies and 15% in 6 temperatures, in rev-vdW-DF2. The worst temperature, ZrBr4's, was off by -44%.", "A second DFT program, our DFT code, repeated 44 early crystals' static energies on the same structures. It differed by a mean 1.5% in r²SCAN+rVV10, but was always lower in rev-vdW-DF2: by 4 to 7% for compounds with carbon, and by up to 18% for halides.", "In small crystals, 680 eV (six tested) or finer grids (five) moved the static energies by 0.6% at most. Another 3 Å on the least vacuum and the mesh's least repeat (eleven) moved them by up to 0.3%, or 2% in SbI3. A larger cell for the vibrations moved six crystals' entropies by up to 1.6%, and their lowest optical modes by up to 7%, but in 39 whose first cell had forces of over 0.04 eV/Å it moved the entropy by up to 6%, and in 17 of those a low mode by 10 to 58%. ", "For a random 30 early molecules of over 35 atoms, a longer search of the gas's shapes, from another seed, gained at most 0.6 kJ/mol (0.3% of the static energy). "], "spin": {"net_unpaired_electrons": "0", "about": "No other spin of the crystal's own molecule was calculated."}, "sublimation": [{"change": "Cr(C6H5F)(CO)3, crystal → Cr(C6H5F)(CO)3, gas", "static_energy_kJ_per_mol": {"rev-vdW-DF2": 99.8, "r²SCAN-D4": 99.6, "r²SCAN+rVV10": 109.4, "PBE0-D4": 96.1, "range": "13.3 kJ/mol, 13% of their mean size"}, "enthalpy_at_298_K_kJ_per_mol": {"rev-vdW-DF2": 93.6, "r²SCAN-D4": 93.5, "r²SCAN+rVV10": 103.2, "PBE0-D4": 90.0, "range": "13.2 kJ/mol, 14% of their mean size"}, "entropy_at_298_K_and_1_bar_J_per_mol_K": 212, "zero_point_change_kJ_per_mol": -4.2}], "vapour_pressure_over_the_crystal": {"°C": [25, 75, 125], "log10_Pa": {"r²SCAN-D4": [3.8], "r²SCAN+rVV10": [0.6, 2.5], "PBE0-D4": [2.6, 4.2]}, "K_at_which_it_is_133_Pa_(1_Torr)": {"rev-vdW-DF2": 351, "r²SCAN-D4": 351, "r²SCAN+rVV10": 388, "PBE0-D4": 337, "range": "51 K, 14% of their mean size"}}, "parts_of_the_first_static_energy_kJ_per_mol": {"parting_the_rigid_molecules_in_rev-vdW-DF2": 104.3, "their_relaxing_in_the_gas_in_rev-vdW-DF2": -4.5, "the_D4_term_of_r²SCAN-D4": 47.8, "the_D4_term_of_PBE0-D4": 81.5}, "in_rev-vdW-DF2": {"mean_bonds_Å": {"measured": {"Cr–C": 2.097}, "relaxed_crystal": {"Cr–C": 2.092}, "gas": {"Cr–C": 2.082}}, "crystal": {"density_g_per_cm3": 1.781, "short_contacts_between_molecules_Å": {"C···H": 2.72, "O···H": 2.46, "O···C": 3.05, "Cr···F": 3.98}, "lowest_optical_modes_at_Γ_cm-1": "23 25 28 33 44 47 50 51 51 56 57 57", "space_group": "P2_1/c", "hall_symbol": "-P 2ybc", "cell_Å_and_degrees": [6.394, 10.992, 12.636, 90.0, 102.944, 90.0], "fractional_sites": "Cr 0.9868 0.2549 0.1061; F 0.1384 0.0995 0.9175; O 0.7409 0.4660 0.1663; O 0.7940 0.1078 0.2598; O 0.6135 0.1836 0.9281; C 0.8381 0.3838 0.1419; C 0.8712 0.1647 0.1996; C 0.7577 0.2131 0.9988; C 0.3082 0.3325 0.1822; C 0.3151 0.2059 0.1982; C 0.2387 0.3807 0.0757; C 0.2580 0.1247 0.1085; C 0.1810 0.3020 0.9858; C 0.1944 0.1751 0.0045; H 0.3475 0.3937 0.2515; H 0.3638 0.1686 0.2798; H 0.2268 0.4790 0.0637; H 0.2605 0.0263 0.1199; H 0.1229 0.3367 0.9038"}, "gas": {"Cr(C6H5F)(CO)3": {"search": "The learned potential OrbMol-v2 relaxed 24 shaken starts, with any groups turned, and no other isomer tried. DFT relaxed the shape that it has in the crystal's start, and the potential's lowest. They ended within 0.3 kJ/mol. One ring was then turned halfway to its next atom and it was relaxed again, which gained under 0.3 kJ/mol, if anything.", "ligand_atoms_at_bonding_distance": "Cr has 9 C", "dipole_D": 5.53, "symmetry_within_0.3_Å": {"symmetry_number": 1}, "lowest_modes_cm-1": "16 81 82 92 98 116 197 315 318 358 393 402", "structure_Å": "Cr -0.138 0.164 -0.167; F 1.620 -1.914 1.594; O 1.541 -1.630 -1.898; O 0.684 2.477 -1.898; O -2.431 -0.288 -2.053; C 0.889 -0.933 -1.226; C 0.366 1.572 -1.229; C -1.534 -0.114 -1.323; C -1.139 1.198 1.513; C -1.578 -0.146 1.448; C 0.250 1.476 1.539; C -0.650 -1.218 1.497; C 1.201 0.425 1.589; C 0.719 -0.898 1.565; H -1.859 2.013 1.450; H -2.641 -0.366 1.349; H 0.597 2.509 1.509; H -0.964 -2.260 1.441; H 2.274 0.614 1.601"}}}, "run_times": ["r²SCAN single point on a molecule, to choose its spin, in VASP (19 atoms): 52 s on 16 vCPUs (AMD EPYC).", "rev-vdW-DF2 relaxation of a crystal and its cell in VASP (76 atoms): 2,326 s on 16 vCPUs (AMD EPYC).", "rev-vdW-DF2 force constants of a crystal by finite differences in VASP, 2 runs (152 atoms): 8,300 to 9,055 s each on 16 vCPUs (AMD EPYC, Intel Xeon).", "phonons and free energies from the force constants, in Phonopy (76 atoms): 4 s on 4 vCPUs (AMD EPYC).", "single points on a crystal, up to r²SCAN+rVV10, in VASP (76 atoms): 476 s on 16 vCPUs (AMD EPYC).", "single points on a crystal, up to PBE0, in VASP (76 atoms): 5,120 s on 32 vCPUs (AMD EPYC).", "rev-vdW-DF2 single point on a molecule in its crystal's shape, in VASP (19 atoms): 154 s on 16 vCPUs (Intel Xeon).", "a search of a molecule's shapes, with the learned potential OrbMol-v2 (19 atoms): 57 s on 8 vCPUs (AMD EPYC).", "rev-vdW-DF2 relaxation of a molecule in VASP, 3 runs (19 atoms): 920 to 1,445 s each on 16 vCPUs (AMD EPYC, Intel Xeon).", "rev-vdW-DF2 force constants of a molecule by finite differences in VASP, 2 runs (19 atoms): 1,114 to 1,264 s each on 16 vCPUs (AMD EPYC, Intel Xeon).", "single points on a molecule, up to r²SCAN+rVV10, in VASP (19 atoms): 268 s on 16 vCPUs (Intel Xeon).", "single points on a molecule, up to PBE0, in VASP (19 atoms): 168 s on 16 vCPUs (AMD EPYC)."]}